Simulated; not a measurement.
{"formula": "Hf5Si3N", "space_group": "P6_3/mcm", "property": "surface energy and work function", "of": {"face": "(1 1 -2 2)", "termination": "Si, with 2 Hf at 0.10 Å beneath it as cut"}, "method": {"name": "r²SCAN on a slab", "program": "dft", "known_error": "In our r²SCAN tests, work functions were 0.2 eV too low on average and up to 0.7 (37 faces of 16 crystals), and five elements' mean surface energies within 21% of measurement; compounds' are untested."}, "notes": ["The surface stress is rough: in our test on one face of a metal, it went from 0.8 to 1.9 N/m with the mesh and the thickness.", "The cut breaks 24.8 Hf–Hf (2.76 to 3.35 Å), 23.2 Hf–Si (2.74 to 3.06 Å) and 4.6 Hf–N (2.30 Å) bonds per nm², for the two new faces together.", "The slab is bare and stoichiometric. A learned potential (PET-OMat) chose its cut and starting positions, from which r²SCAN relaxed it. A reconstruction may have been missed, and no other thickness was tried.", "The values leave out spin–orbit coupling."], "structure": {"cell": {"a": 7.799, "c": 5.526}, "sites": [["Hf", "4d", "1/3", "2/3", 0], ["Hf", "6g", 0.2352, 0, 0.25], ["Si", "6g", 0.5948, 0, 0.25], ["N", "2b", 0, 0, 0]], "relaxed_in": "r²SCAN", "starting_structure": "a calculated one from the Materials Project", "slab": {"atoms": 90, "thickness_A": 11.3, "surface_cell": {"a": 9.56, "b": 13.51, "gamma": 90.0}}}, "values": {"surface_energy_J_per_m2": 2.02, "work_function_eV": 3.77, "tensile_surface_stress_averaged_over_directions_N_per_m": 1.7, "outer_atoms_move_out_from_slab_middle_A": {"Si": -0.17}}, "ground_state": {"method": "r²SCAN", "program": "dft", "energy_above_hull_meV_per_atom": 0, "magnetic_order": "none"}, "run_times": {"this_property": ["The learned potential PET-OMat, first guess at the structure, which DFT may not use (18 atoms): 9 s on 4 vCPUs (AMD EPYC).", "The learned potential PET-OMat, screening and relaxations of candidate slabs, 3 runs (at most 112 atoms): from 2.2 min (1 face) to 4.4 min (12 faces) on 16 vCPUs (AMD EPYC), summing to 8.8 min.", "r²SCAN relaxation in a fixed cell (90 atoms, 12 k-points, cell with vacuum, 9 steps): 12 s on one H100 GPU.", "r²SCAN relaxation in a fixed cell, 4 runs (cell with vacuum): from 30 s (36 atoms, 25 k-points, 6 steps) to 2.7 min (72 atoms, 15 k-points, 7 steps) on 16 vCPUs (AMD EPYC), summing to 4.4 min.", "r²SCAN single point, 4 runs: from 39 s (36 atoms, 49 k-points, cell with vacuum) to 3.6 min (72 atoms, 28 k-points, cell with vacuum) on 16 vCPUs, summing to 7.4 min.", "r²SCAN single point (18 atoms, 696 k-points): 8 s on one H100 GPU.", "r²SCAN single point, 4 runs: from 38 s (18 atoms, 588 k-points) to 2.7 min (36 atoms, 70 k-points, cell with vacuum) on 4 vCPUs, summing to 7.8 min.", "Together these used 6.0 vCPU-hours and 20 s of an H100.", "These runs were for 5 cuts of its faces together."]}}